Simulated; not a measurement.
{"formula": "UNi4Zn", "space_group": "F-43m", "property": "relaxed structure and formation energy", "method": {"name": "r²SCAN", "program": "dft", "known_error": "On compounds of Pa to Cm in our tests, with or without rVV10, it missed over 50 measured formation enthalpies by 0.07 to 0.08 eV per atom and 147 volumes by 2.2% on average."}, "notes": ["A learned potential took the relaxation's first steps, and DFT finished it. No distortion of lower symmetry was looked for, except any that an order of spins or orbitals brings, so the crystal may be unstable against one.", "The values with spin–orbit coupling rest on a further run, with no atom moved and the spins started along c. All the others leave it out. With Pa to Cm we haven't tested the coupling's effect on the formation energy, which can differ much between functionals.", "The hull is built from a list of measured and predicted phases of these elements, in the same method. Most of those were relaxed by a learned potential and then loosely by DFT, which in a few left the potential's cell as it was.", "In our tests the cohesive energies of 22 transition metals missed by 0.4 eV per atom on average, and a compound carries its elements' errors in proportion.", "In our tests the cohesive energies of Th to Cm missed by up to 1 eV per atom.", "The states at the Fermi level are averaged over about 0.1 eV.", "Our list of phases has no other structure of this formula, so none was compared.", "A partly filled 5f shell has several states in r²SCAN, and a calculation can end in one that is up to 0.1 eV per atom above the lowest, with another gap and another ranking of the magnetic orders. In our tests, r²SCAN's volumes for metals with moments on uranium ran from 4% too small to 7% too large.", "The moments on uranium are the spins alone, without the orbital moment, which opposes the spin and is usually as large or larger. The real moments on uranium, and their order, may be quite different, and in many such metals they vanish.", "Uranium has no stable isotope, so this crystal is radioactive.", "DFT can miss strong correlation in the 5f bands of uranium, so the real states at the Fermi level may be quite different.", "r²SCAN can give a metal moments that are too large, or that the real one lacks, and can choose the wrong order."], "caution": "Some of these results are doubtful; see the notes after them.", "structure": {"cell": {"a": 6.833}, "sites": [["U", "4a", 0, 0, 0], ["Ni", "16e", 0.6238, 0.6238, 0.6238], ["Zn", "4c", 0.25, 0.25, 0.25]], "relaxed_in": "r²SCAN", "before_relaxation": {"source": "a calculated one from the Materials Project", "space_group": "F-43m", "cell": {"a": 6.836}, "sites": [["U", "4a", 0, 0, 0], ["Ni", "16e", 0.6239, 0.6239, 0.6239], ["Zn", "4c", 0.25, 0.25, 0.25]]}}, "values": {"formation_energy_eV_per_atom": -0.262, "energy_above_hull_meV_per_atom": 0, "cohesive_energy_eV_per_atom": 4.52, "band_gap_eV": 0.0, "states_at_fermi_level_per_eV_per_atom": 1.06, "unenhanced_sommerfeld_coefficient_mJ_per_K2_per_mol_of_atoms": 2.5, "density_g_per_cm3": 11.2, "volume_Å3_per_atom": 13.3, "magnetic_order": "antiferromagnetic", "kind_of_order_is_decided_in_this_method": true, "net_moment_μB_per_formula_unit": 0.0, "formation_energy_with_spin_orbit_eV_per_atom": -0.295, "band_gap_with_spin_orbit_eV": 0.0, "states_at_fermi_level_with_spin_orbit_per_eV_per_atom": 1.07, "dimensions_of_bonding": 3, "is_polar": false, "nearest_neighbours_Å": {"Ni–Ni": 2.39, "Ni–Zn": 2.83, "U–Ni": 2.84}, "neighbours": {"U": "12 Ni at 2.84 Å and 4 Zn at 2.96 Å", "Ni": "6 Ni (3 at 2.39 and 3 at 2.44 Å), 3 Zn at 2.83 Å and 3 U at 2.84 Å [icosahedron]", "Zn": "12 Ni at 2.83 Å and 4 U at 2.96 Å"}, "lowest_mixture_of_other_formulas": [{"formula": "UNi4", "space_group": "C2/m", "share_of_atoms": 0.556, "formation_energy_eV_per_atom": -0.24, "structure_is_by_analogy": true}, {"formula": "NiZn", "space_group": "P4/mmm", "share_of_atoms": 0.333, "formation_energy_eV_per_atom": -0.254, "structure_is_from": "the Materials Project"}, {"formula": "UNi", "space_group": "Fd-3m", "share_of_atoms": 0.111, "formation_energy_eV_per_atom": -0.295, "structure_is_from": "Alexandria"}], "energy_above_that_mixture_meV_per_atom": -11}, "notes_on_the_results": {"notes": ["The formation energy is relative to α-U, ferromagnetic fcc Ni and hcp Zn.", "The relaxed crystal is itself among the listed phases, one from the Materials Project, and the Materials Project or the COD lists a sample in its space group.", "In its magnetic order, a distortion strains the crystal by up to 0.4% and shifts atoms by up to 0.02 Å, which is averaged out in the structure that is given."]}, "run_times": {"relaxation_and_ground_state": ["r²SCAN single point, 7 runs: from 8 s (6 atoms, 8×8×8 k-mesh, light settings) to 2.3 min (12 atoms, 256 k-points, spin-polarised, light settings) on 4 vCPUs (AMD EPYC), summing to 8.8 min.", "r²SCAN single point, 3 runs (spin-polarised): from 51 s (24 atoms, 128 k-points, light settings) to 1.7 min (12 atoms, 500 k-points) on 16 vCPUs (AMD EPYC), summing to 3.5 min.", "r²SCAN relaxation (6 atoms, 8×8×8 k-mesh, spin-polarised, 4 steps): 2.0 min on 4 vCPUs (AMD EPYC).", "r²SCAN relaxation, 2 runs (12 atoms, 256 k-points, spin-polarised, 5 steps): 99 s to 2.2 min each on 16 vCPUs (AMD EPYC).", "r²SCAN single point with band energies (12 atoms, 500 k-points, bands at 154 k-points, spin-polarised): 88 s on 16 vCPUs (AMD EPYC).", "r²SCAN single point with density of states (12 atoms, 108 k-points, 864-point k-mesh for the density of states, spin-polarised): 31 s on 16 vCPUs (AMD EPYC).", "r²SCAN+SOC single point with density of states (12 atoms, 108 k-points, 864-point k-mesh for the density of states): 11 min on 16 vCPUs (AMD EPYC).", "Together these used 6.3 vCPU-hours."]}}